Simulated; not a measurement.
{"formula": "Na3PS4", "space_group": "P-42_1c", "property": "relaxed structure and ground state", "method": {"name": "AM05", "program": "VASP 6.6.1", "in_general": "The crystal is relaxed with density functional theory in VASP, a plane-wave PAW code, using AM05, a GGA functional, with spin. DFT starts from a learned potential's guess (PET-MAD or PET-OMat) where that lies near the starting structure, and from the starting structure too where the guess goes far. A few collinear magnetic orders are tried wherever a moment survives, and the relaxation keeps the starting symmetry unless such an order lowers it. All this is at 0 K, for perfectly ordered crystals, without zero-point energy, spin–orbit coupling, a Hubbard U or long-range dispersion forces. VASP gives the energies, forces and stresses, and our own optimiser moves the atoms and the cell, with the stress corrected for the finite cutoff."}, "values": {"volume_Å3_per_atom": 21.66, "density_g_per_cm3": 2.19, "band_gap_eV": 2.28, "least_direct_gap_eV": 2.28, "magnetic_order": "none"}, "structure": {"cell": {"a": 6.978, "c": 7.119}, "sites": [["Na", "2a", 0, 0, 0], ["Na", "4d", 0, 0.5, 0.083], ["P", "2b", 0, 0, 0.5], ["S", "8e", 0.1512, 0.1892, 0.3347]], "relaxed_in": "AM05", "starting_structure": "a measured one from the Crystallography Open Database", "before_relaxation": {"space_group": "P-42_1c", "cell": {"a": 6.959, "c": 7.083}, "sites": [["Na", "2a", 0, 0, 0], ["Na", "4d", 0, 0.5, 0.0719], ["P", "2b", 0, 0, 0.5], ["S", "8e", 0.1545, 0.1859, 0.3339]]}}, "measured": ["Measured at 300 K: a = 6.959 Å and c = 7.083 Å (Nishimura et al., Journal of Materials Chemistry A, 2017; COD 7229732). The relaxed volume is 1.1% larger. In the measured cell, the relaxed fractional coordinates put every atom within 0.08 Å of its measured place."], "notes_on_the_results": {"notes": ["Relaxed Na₃PS₄: space group P-42_1c, 16 atoms in the primitive cell, 21.66 Å³ per atom, 2.19 g/cm³", "Neighbours: Na1 has 8 S (4 at 2.92 and 4 at 3.47 Å) [NaS₈ triangular dodecahedron]. Na2 has 6 S (2 at 2.83, 2 at 2.99 and 2 at 3.00 Å). P has 4 S at 2.06 Å. S has 1 P at 2.06 Å and 5 Na (4 at 2.83 to 3.00 and 1 at 3.47 Å). The shortest Na–Na distance is 3.54 Å and Na–P 3.54 Å.", "Elemental S couldn't be calculated in AM05, so there is no formation energy.", "Magnetism: no moments survive from a start with parallel spins.", "Band gap (AM05): 2.28 eV, direct, at Γ."]}, "run_times": {"this_calculation": ["VASP, AM05 single point, 2 runs (16 atoms): 27 s (54 k-points) and 33 s (3×3×3 k-mesh, spin-polarised, light settings) on 32 vCPUs (AMD EPYC).", "The learned potential PET-OMat, finite-difference Hessian to precondition DFT's relaxation (16 atoms): 10 s on 4 vCPUs (AMD EPYC).", "VASP, AM05 relaxation (16 atoms, 3×3×3 k-mesh, 3 steps): 46 s on 32 vCPUs (AMD EPYC).", "VASP, AM05 single point with band energies (16 atoms, 36 k-points, bands at 45 k-points): 56 s on 32 vCPUs (AMD EPYC).", "Together these used 87 vCPU-minutes."]}}